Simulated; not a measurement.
{"formula": "LiOsO3", "space_group": "R-3c", "property": "surface energy and band edges", "of": {"face": "(1 0 -1 1)", "terminations": ["LiO, with O at 0.53 Å beneath it as cut", "O, with Os at 0.52 Å beneath it as cut"]}, "method": {"name": "r²SCAN on a slab", "program": "dft"}, "notes": ["The slab's two sides differ, so its energy and stress are their means, and any pair of numbers is in the order of the terminations.", "The slab is bare and stoichiometric. A learned potential (PET-OMat) chose its cut and starting positions, from which r²SCAN relaxed it, with its middle held.", "The values leave out spin–orbit coupling.", "The remaining notes are on the crystal's structure and ground state.", "A real form can lie above another if it is made at high pressure or temperature. DFT can also misrank two forms, as r²SCAN puts rutile above anatase, and hcp Co above bcc.", "With spin–orbit coupling a gap in r²SCAN is usually too narrow, so it needn't be nearer the real one than the gap without.", "The magnetic orders were compared without spin–orbit coupling, which is strong on Os, and can change which is lowest.", "r²SCAN can choose the wrong magnetic order, or give one to a crystal that really has none."], "caution": "The crystal's structure or ground state is in some doubt; see the notes after the results.", "values": {"mean_surface_energy_J_per_m2": null, "ionisation_energy_eV": null, "electron_affinity_eV": null}, "structure": {"cell": {"a": 5.1, "c": 13.145}, "sites": [["Li", "6a", 0, 0, 0.25], ["Os", "6b", 0, 0, 0], ["O", "18e", 0.3744, 0, 0.25]], "relaxed_in": "r²SCAN", "starting_structure": "a calculated one from the Materials Project", "slab": {"atoms": 50, "thickness_A": 20.9, "surface_cell": {"a": 5.1, "b": 5.28, "gamma": 118.9}}}, "ground_state": {"method": "r²SCAN", "program": "dft", "energy_above_hull_meV_per_atom": 7, "magnetic_order": "antiferromagnetic"}, "notes_on_the_results": {"notes": ["The slab, or the cell that it's set against, may not have kept the crystal's state of spins and orbitals, since the slab has under a quarter of that cell's gap. More than 3.5 Å below the face, neighbouring atoms move 0.5 Å against each other as the slab relaxes, so it may no longer be a piece of this crystal. So its figures are unreliable, and none is given as a value.", "The cut breaks 12.7 Os–O (1.94 Å) and 4.2 Li–O (1.91 Å) bonds per nm², besides 17.0 Li–O (2.72 Å) contacts, for the two new faces together.", "The remaining notes are on the crystal's structure and ground state.", "The crystal lies 7 meV per atom above another structure of this formula, one from the Materials Project in space group R3c.", "Without a U, the gap in r²SCAN of a compound with moments on an open d shell can be several times too narrow."], "on_the_method": {"known_error": "None applies, since it gives no value."}}, "run_times": {"this_property": ["The learned potential PET-OMat, first guess at the structure, which DFT may not use (10 atoms): 7 s on 4 vCPUs (Intel Xeon).", "The learned potential PET-OMat, screening and relaxations of candidate slabs, 3 runs (at most 96 atoms): from 2.2 min (1 face) to 7.7 min (14 faces) on 16 vCPUs, summing to 12 min.", "r²SCAN single point, 27 runs (spin-polarised): from 13 s (20 atoms, 216 k-points) to 10 min (100 atoms, 77 k-points, cell with vacuum) on 16 vCPUs, summing to 72 min.", "r²SCAN single point, 3 runs (10 atoms, spin-polarised): from 22 s (360 k-points) to 23 s (324 k-points) on 4 vCPUs (AMD EPYC), summing to 68 s.", "r²SCAN relaxation in a fixed cell, 17 runs (spin-polarised, cell with vacuum): from 26 s (30 atoms, 25 k-points, 6 steps) to 14 min (100 atoms, 35 k-points, 11 steps) on 16 vCPUs, summing to 47 min.", "r²SCAN single point with band energies, 3 runs (spin-polarised, cell with vacuum): from 3.7 min (50 atoms, 121 k-points, bands at 38 k-points) to 7.0 min (100 atoms, 24 k-points, bands at 29 k-points) on 16 vCPUs, summing to 16 min.", "r²SCAN single point with band energies, 2 runs (10 atoms, bands at 1 k-point, spin-polarised): 5 s (4×4×4 k-mesh) and 8 s (6×6×6 k-mesh) on 4 vCPUs (AMD EPYC).", "HSE06 single point with band energies (10 atoms, 4×4×4 k-mesh, bands at 7 k-points, spin-polarised): 21 s on 16 vCPUs (AMD EPYC).", "Together these used 39 vCPU-hours.", "These runs were for 7 cuts of its faces together."]}}